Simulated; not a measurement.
{"formula": "BaCuSb2", "space_group": "Cmcm", "property": "Mössbauer parameters", "of": {"nucleus": "121Sb"}, "method": {"name": "r²SCAN+rVV10", "program": "dft", "known_error": "In our tests its isomer shifts missed 16 measured ones by 0.5 mm/s on average, and its quadrupole couplings missed 83 measured ones of various elements, three of them Sb's, by 10% in the median."}, "notes": ["The parameters are for atoms at rest. Velocities are for the γ ray of 37.13 keV. The coupling is eQVzz, for the ground level's tabulated quadrupole moment Q of −543 mb (Stone, IAEA, INDC(NDS)-0833, 2021). A site's number counts its element's sites in the structure's order.", "The isomer shift is against InSb, from the density at the nucleus by a straight line that is fitted to the measured shifts of 16 sites. In our tests that line put InSb itself at +0.47 mm/s, and not at zero. How well it ranks similar crystals hasn't been tested.", "Spin–orbit coupling is left out, which can move the gradients at and beside Sb. In our tests it moved some heavy elements' by next to nothing, and Bi's in Bi₂Se₃ by over half."], "structure": {"cell": {"a": 4.853, "b": 18.17, "c": 4.981}, "sites": [["Ba", "4c", 0, 0.1056, 0.25], ["Cu", "4c", 0, 0.3144, 0.25], ["Sb", "4c", 0, 0.459, 0.25], ["Sb", "4c", 0, 0.7493, 0.25]], "relaxed_in": "r²SCAN+rVV10", "starting_structure": "a calculated one from the Alexandria database"}, "values": {"sites": {"Sb1": {"isomer_shift_mm_per_s": -0.39, "quadrupole_coupling_mm_per_s": -16.98, "Vzz_1e21_V_per_m2": 38.7, "asymmetry": 0.59, "Vzz_axis": "along c"}, "Sb2": {"isomer_shift_mm_per_s": -0.92, "quadrupole_coupling_mm_per_s": 12.83, "Vzz_1e21_V_per_m2": -29.3, "asymmetry": 0.19, "Vzz_axis": "along b"}}, "mean_isomer_shift_mm_per_s": -0.66}, "ground_state": {"method": "r²SCAN+rVV10", "program": "dft", "energy_above_hull_meV_per_atom": 12, "magnetic_order": "none"}, "notes_on_the_results": {"notes": ["By Löwdin's projections, Sb1's valence shell holds 1.60 s and 3.57 p electrons, of which the p orbital along the axis of Vzz holds 0.91 electrons, and the two across it 1.33 each on average; Sb2's valence shell holds 1.69 s and 3.65 p electrons, of which the p orbital along the axis of Vzz holds 1.40 electrons, and the two across it 1.12 each on average. These counts move charge from anions to cations, so they compare only between sites with like neighbours, and to about 0.03 electron. In our tests such counts followed large changes of a gradient, but not always those of about 10%. In a few test crystals an s electron was worth about −19 mm/s of shift, and a p electron +1."]}, "run_times": {"this_property": ["r²SCAN+rVV10 single point with electric field gradients, 2 runs (8 atoms): 17 s (972 k-points) and 36 s (1,944 k-points) on 16 vCPUs (AMD EPYC).", "r²SCAN+rVV10 single point (8 atoms, 400 k-points): 53 s on 4 vCPUs (AMD EPYC).", "Together these used 18 vCPU-minutes."]}}